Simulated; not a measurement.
{"subject": "A step of wet etching: the Si–O bond of Si(OSiH₃)(OH)₂–OSiH₃, attacked in water by HO₂⁻, keeping its O–O bond, with 3 further water molecules", "context": "The cluster is a free molecule that stands for one site of SiO₂, with no lattice to hold it. The etchant is met in the SC-1 clean. Clusters and etchants are crossed systematically, so this needn't be a workable etch, and one step's rate isn't a film's etch rate.", "cluster_smiles": "O[Si:1](O)(O[SiH3])[O:2][SiH3]", "etchant_smiles": "[O-:3]O", "numbered_atoms": "1 is the centre, 2 leaves it, and 3 or an atom like it attacks. Protons on N, O, S and halogens are free to move, so the names are of the starting forms.", "total_charge": -1, "method": {"search": "A learned potential (OrbMol-v2), with a correction for the solvent that we fitted to DFT, searched at random for the complexes, intermediates and saddles, with protons passing directly or by way of the other molecules. It kept only paths on which the named etchant breaks the named bond, though a water may bind the centre too, and which leave the cluster's other bonds whole. So an attack by another of the molecules, on another bond or on a capping group may be faster. Most of that search ran on a quicker network that we taught to copy the potential, which then refined the lowest. All structures are closed shells, so no path by way of radicals, or of the solid's own electrons and holes, was searched.", "structures_and_vibrations": "B3LYP-D4 in PySCF, in a C-PCM continuum of water with SMD's radii (but at least 2 Å for metals), then converged the lowest candidates, followed each saddle downhill to both its ends by relaxations in short steps, and gave the vibrations, by differences of its forces. Its basis is def2-SVP on H to F, and def2-TZVP on heavier atoms without the main groups' f functions, with diffuse functions on N, chalcogens and halogens. Every structure, vibration and energy here is from DFT or beyond. ", "energies": "Final energies are single points by PySCF, in the def2-TZVPD basis with density fitting, in SMD's continuum of water at 25 °C, with SMD18's radii for Br and I and at least 2 Å for each metal. Elements past Kr have def2's scalar-relativistic core potentials, and there is no other relativity, no spin–orbit coupling and no counterpoise correction. The second continuum is C-PCM, with 1.2 times the van der Waals radii (1.32 Å for H, and at least 2.4 Å for metals) and no surface tensions. The values in a vacuum are on the same structures. There most ions with two or more negative charges don't bind their last electrons, which only the basis holds in. CCSD(T) is a composite estimate of its basis limit in a vacuum, with ωB97M-V's solvation energy added: Hartree–Fock in quadruple zeta, MP2's correlation extrapolated from triple and quadruple zeta (both by PySCF), and Psi4's DLPNO-CCSD(T) less its local MP2 in triple zeta, with its normal cut-offs, but for a tight one on pairs and looser ones on triples. The bases are jun-cc-pV(n+d)Z for H, B to F and Al to Cl, cc-pwCVnZ for the d block, and aug-cc-pwCVnZ less its highest diffuse shell for the heavier p block, with core potentials from Cu on. The d block's outer cores and the heavier p block's d shells are correlated, and other cores are frozen. On 14 small reactions of ours, the local approximation was 0.014 eV (0.6% of their mean size) from canonical CCSD(T) on average, and at most 0.04 eV (3%), and bound every complex a little too weakly.", "charges_and_bond_orders": "Charges, Wiberg's bond orders (both in intrinsic atomic orbitals) and frontier levels are ωB97M-V's in SMD. Atoms are numbered by their lines in that point's own structure, and angles are in degrees.", "free_energies": "A free energy adds to each method's energy the zero-point and thermal terms of a rigid rotor and harmonic oscillator, with Grimme's free-rotor entropy for soft modes, at 1 mol/L. Each state is the lowest arrangement that was found for it, with no symmetry number or entropy of conformers, so values are for one bond. Changes of conformer and of hydrogen bonds, the moves of protons away from an intermediate's centre or within the reactants' and products' complexes, and a metal's uptake of water are all taken to be fast.", "barriers_and_rates": "The barrier is the largest rise in free energy along the path, from the separate reactants, their complex, or any intermediate that is reached before that rise's top. B3LYP-D4, with estimated thermal terms, judges which minima off the path are so reached. But where such a minimum seemed deep enough to raise the barrier, and its way in lay within about 30 kJ/mol of that top, ωB97M-V at 25 °C settles it for all methods. Every method's barrier is along the path that is lowest by ωB97M-V, which needn't be its own lowest. Rates are Eyring's, with no tunnelling or recrossing. The continuum is that of pure water at 25 °C at every temperature, which is a rough stand-in for a hot or concentrated bath, and its own entropy is counted in the energy. Bringing molecules together costs a gas's entropy here, so a barrier from the separate reactants probably grows too fast with temperature, by roughly 15 kJ/mol in 100 K, and these rates give no reliable activation energy."}, "known_errors": "These calculations missed their check against measurements, in every method. On 31 measured rates of molecules in water, ωB97M-V's barriers are 13 kJ/mol (17%) off on average, which is over a hundredfold in rate. It orders 49 of 53 clearly different pairs of molecules' rates rightly, but its differences are about as far off as the measured ones are large. Against 19 etch rates of Si, Ge and their compounds, each taken as one site's barrier, it's 27 kJ/mol (30%) off, and orders only 16 of 21 clear pairs rightly, so it doesn't predict selectivities. Its 22 activation energies are 30 kJ/mol (51%) too low on average. No molecule tested an oxidation, fluoride's attack on Si, or any bond of Si or Ge but Si–O, and nothing tested HfO₂, ZrO₂, a low-k film or any III–V compound but AlN. For Si–O bonds, ωB97M-V's barriers are 13 kJ/mol (19%) too high on average for four methylsiloxanes with H₃O⁺ and OH⁻, but 30 (30%) too low against six etch rates of silica. In our own tests, three new searches in place of the one, with an earlier and less thorough way of following them up, moved 102 barriers by 4 kJ/mol (6%) on average, 13 of them by over 10, and by at most 26. Converging and vibrating the structures again in a triple-zeta basis on every atom moved 21 smaller cases' barriers by 1.2 kJ/mol (1.4%) on average, and by at most 4. The forces leave out the grid's response. Adding it, on a finer grid, moved 34 structures' free energies by 0.3 kJ/mol on average (0.4% of a typical barrier), and by at most 3.", "separate_reactants": {"about": "The zero of every level is the cluster alone at 1 mol/L, and the etchant together with its waters at 1 mol/L, each in the continuum. The etchant's waters are arranged as in a further search, for forms with fewer hydrogen bonds, whose softer vibrations lower the free energy. ", "cluster": {"centre": "Si2", "centre's_charge": 1.96, "centre's_neighbours": [{"atoms": "Si2–O6", "group": "O(Si), which leaves", "length_ang": 1.619, "bond_order": 0.73, "charge": -1.02, "hydrogen_bonds_accepted": 0}, {"atoms": "Si2–O1", "group": "OH", "length_ang": 1.633, "bond_order": 0.76, "charge": -0.91, "hydrogen_bonds_accepted": 0, "angle_from_the_leaving_atom": 105}, {"atoms": "Si2–O3", "group": "OH", "length_ang": 1.636, "bond_order": 0.75, "charge": -0.91, "hydrogen_bonds_accepted": 0, "angle_from_the_leaving_atom": 112}, {"atoms": "Si2–O4", "group": "O(Si)", "length_ang": 1.619, "bond_order": 0.72, "charge": -1.02, "hydrogen_bonds_accepted": 0, "angle_from_the_leaving_atom": 111}], "highest_filled_eV": -11.099, "lowest_empty_eV": 0.637, "imaginary_modes_counted_as_real_per_cm": ["16i"]}, "etchant_with_its_waters": {"molecules": "HO₂⁻ + 3 H₂O", "highest_filled_eV": -8.871, "imaginary_modes_counted_as_real_per_cm": ["54i"]}}, "mechanism": "associative: the centre takes a new group, and the bond breaks afterwards", "lowest_path_found": [{"point": "the reactants' complex", "molecules": "Si₃H₇O₄⁻ + H₂O₂ + 3 H₂O", "free_energy_at_25_C_kJ_per_mol": {"ωB97M-V": -3.3, "PBE0-D3(BJ)": -8.2, "r²SCAN-D4": -10.8, "LC-ωPBE-D3(BJ)": -0.8, "ωB97M-V in C-PCM": -8.1}, "energy_without_thermal_terms_by_ωB97M-V_kJ_per_mol": -85.7, "centre": "Si2", "centre's_charge": 1.89, "centre's_neighbours": [{"atoms": "Si2–O6", "group": "O(Si), which leaves", "length_ang": 1.649, "bond_order": 0.67, "charge": -1.02, "hydrogen_bonds_accepted": 0}, {"atoms": "Si2–O1", "group": "O", "length_ang": 1.592, "bond_order": 0.91, "charge": -1.04, "hydrogen_bonds_accepted": 3, "angle_from_the_leaving_atom": 112}, {"atoms": "Si2–O3", "group": "OH", "length_ang": 1.65, "bond_order": 0.73, "charge": -0.94, "hydrogen_bonds_accepted": 0, "angle_from_the_leaving_atom": 109}, {"atoms": "Si2–O4", "group": "O(Si)", "length_ang": 1.643, "bond_order": 0.69, "charge": -1.02, "hydrogen_bonds_accepted": 0, "angle_from_the_leaving_atom": 105}]}, {"point": "saddle 1", "what": "Between the two ends of its descents, Si2–O8 forms.", "unstable_mode_per_cm": "123i", "that_mode_mostly_changes": ["Si2–O8"], "free_energy_at_25_C_kJ_per_mol": {"ωB97M-V": 41.5, "PBE0-D3(BJ)": 43.9, "r²SCAN-D4": 34.1, "LC-ωPBE-D3(BJ)": 49.6, "ωB97M-V in C-PCM": 33.3}, "energy_without_thermal_terms_by_ωB97M-V_kJ_per_mol": -45.0, "centre": "Si2", "centre's_charge": 1.88, "centre's_neighbours": [{"atoms": "Si2–O6", "group": "O(Si), which leaves", "length_ang": 1.65, "bond_order": 0.68, "charge": -1.02, "hydrogen_bonds_accepted": 0}, {"atoms": "Si2–O1", "group": "OH", "length_ang": 1.645, "bond_order": 0.75, "charge": -0.92, "hydrogen_bonds_accepted": 0, "angle_from_the_leaving_atom": 115}, {"atoms": "Si2–O3", "group": "OH", "length_ang": 1.64, "bond_order": 0.77, "charge": -0.93, "hydrogen_bonds_accepted": 0, "angle_from_the_leaving_atom": 116}, {"atoms": "Si2–O4", "group": "O(Si)", "length_ang": 1.678, "bond_order": 0.63, "charge": -1.03, "hydrogen_bonds_accepted": 0, "angle_from_the_leaving_atom": 100}, {"atoms": "Si2–O8", "group": "O(O)", "length_ang": 2.381, "bond_order": 0.2, "charge": -0.53, "hydrogen_bonds_accepted": 2, "angle_from_the_leaving_atom": 80}], "other_imaginary_modes_counted_as_real_per_cm": ["9i"]}, {"point": "intermediate 1", "what": "an adduct", "molecules": "Si₃H₉O₆⁻ + 3 H₂O", "free_energy_at_25_C_kJ_per_mol": {"ωB97M-V": 12.5, "PBE0-D3(BJ)": 21.6, "r²SCAN-D4": 11.1, "LC-ωPBE-D3(BJ)": 20.8, "ωB97M-V in C-PCM": 5.6}, "energy_without_thermal_terms_by_ωB97M-V_kJ_per_mol": -76.1, "centre": "Si2", "centre's_charge": 1.85, "centre's_neighbours": [{"atoms": "Si2–O6", "group": "O(Si), which leaves", "length_ang": 1.74, "bond_order": 0.56, "charge": -1.03, "hydrogen_bonds_accepted": 0}, {"atoms": "Si2–O1", "group": "OH", "length_ang": 1.677, "bond_order": 0.7, "charge": -0.91, "hydrogen_bonds_accepted": 0, "angle_from_the_leaving_atom": 92}, {"atoms": "Si2–O3", "group": "OH", "length_ang": 1.687, "bond_order": 0.67, "charge": -0.88, "hydrogen_bonds_accepted": 1, "angle_from_the_leaving_atom": 93}, {"atoms": "Si2–O4", "group": "O(Si)", "length_ang": 1.676, "bond_order": 0.64, "charge": -1.02, "hydrogen_bonds_accepted": 0, "angle_from_the_leaving_atom": 93}, {"atoms": "Si2–O8", "group": "O(O)", "length_ang": 1.847, "bond_order": 0.46, "charge": -0.5, "hydrogen_bonds_accepted": 2, "angle_from_the_leaving_atom": 175}]}, {"point": "saddle 2", "what": "Between the two ends of its descents, Si2–O6 breaks.", "unstable_mode_per_cm": "171i", "that_mode_mostly_changes": ["Si2–O6"], "free_energy_at_25_C_kJ_per_mol": {"ωB97M-V": 62.7, "PBE0-D3(BJ)": 66.8, "r²SCAN-D4": 56.0, "LC-ωPBE-D3(BJ)": 71.9, "ωB97M-V in C-PCM": 51.9}, "energy_without_thermal_terms_by_ωB97M-V_kJ_per_mol": -27.8, "centre": "Si2", "centre's_charge": 1.89, "centre's_neighbours": [{"atoms": "Si2–O6", "group": "O(Si), which leaves", "length_ang": 2.391, "bond_order": 0.2, "charge": -1.02, "hydrogen_bonds_accepted": 2}, {"atoms": "Si2–O1", "group": "OH", "length_ang": 1.643, "bond_order": 0.74, "charge": -0.89, "hydrogen_bonds_accepted": 1, "angle_from_the_leaving_atom": 83}, {"atoms": "Si2–O3", "group": "OH", "length_ang": 1.632, "bond_order": 0.78, "charge": -0.92, "hydrogen_bonds_accepted": 0, "angle_from_the_leaving_atom": 84}, {"atoms": "Si2–O4", "group": "O(Si)", "length_ang": 1.633, "bond_order": 0.69, "charge": -1.01, "hydrogen_bonds_accepted": 0, "angle_from_the_leaving_atom": 81}, {"atoms": "Si2–O8", "group": "O(O)", "length_ang": 1.726, "bond_order": 0.59, "charge": -0.58, "hydrogen_bonds_accepted": 0, "angle_from_the_leaving_atom": 176}]}, {"point": "the products' complex", "molecules": "Si₂H₆O₅ + SiH₃O⁻ + 3 H₂O", "free_energy_at_25_C_kJ_per_mol": {"ωB97M-V": 23.5, "PBE0-D3(BJ)": 16.4, "r²SCAN-D4": 8.4, "LC-ωPBE-D3(BJ)": 30.1, "ωB97M-V in C-PCM": 11.7}, "energy_without_thermal_terms_by_ωB97M-V_kJ_per_mol": -60.7, "centre": "Si2", "centre's_charge": 1.93, "centre's_neighbours": [{"atoms": "Si2–O6", "group": "O(Si), which leaves", "length_ang": 3.441, "bond_order": 0, "charge": -1.02, "hydrogen_bonds_accepted": 3}, {"atoms": "Si2–O1", "group": "OH", "length_ang": 1.617, "bond_order": 0.8, "charge": -0.93, "hydrogen_bonds_accepted": 0}, {"atoms": "Si2–O3", "group": "OH", "length_ang": 1.62, "bond_order": 0.8, "charge": -0.95, "hydrogen_bonds_accepted": 0}, {"atoms": "Si2–O4", "group": "O(Si)", "length_ang": 1.622, "bond_order": 0.73, "charge": -1.02, "hydrogen_bonds_accepted": 0}, {"atoms": "Si2–O8", "group": "O(O)", "length_ang": 1.69, "bond_order": 0.63, "charge": -0.56, "hydrogen_bonds_accepted": 1}]}], "barrier": {"at_25_C_kJ_per_mol": {"ωB97M-V": 66.0, "PBE0-D3(BJ)": 75.0, "r²SCAN-D4": 66.8, "LC-ωPBE-D3(BJ)": 72.8, "ωB97M-V in C-PCM": 60.1}, "range_over_the_methods_kJ_per_mol": 14.9, "that_range_as_percent_of_ωB97M-V's_barrier": 23, "by_ωB97M-V_it_runs": "from the reactants' complex to saddle 2", "its_parts_by_ωB97M-V_kJ_per_mol": {"energy_in_a_vacuum": 40.6, "the_continuum": 17.3, "zero_point_energy": 0.6, "thermal_enthalpy": -4.8, "minus_T_times_entropy": 12.3}, "the_same_rise_by_the_structures'_B3LYP-D4_kJ_per_mol": 80.2}, "rates": [{"celsius": 25, "barrier_by_ωB97M-V_kJ_per_mol": 66.0, "log10_of_the_rate_per_second_with_1_mol_per_L_of_etchant": {"ωB97M-V": 1.2, "PBE0-D3(BJ)": -0.3, "r²SCAN-D4": 1.1, "LC-ωPBE-D3(BJ)": 0.0, "ωB97M-V in C-PCM": 2.3}, "log10_of_the_dilute_rate_constant_from_the_separate_reactants_by_ωB97M-V_L_per_mol_s": 1.8}, {"celsius": 80, "barrier_by_ωB97M-V_kJ_per_mol": 76.2, "log10_of_the_rate_per_second_with_1_mol_per_L_of_etchant": {"ωB97M-V": 1.6, "PBE0-D3(BJ)": 1.0, "r²SCAN-D4": 2.6, "LC-ωPBE-D3(BJ)": 0.2, "ωB97M-V in C-PCM": 3.2}}], "net_reaction": {"about": "That bond's reaction with the neutral reagent, between separate molecules in the continuum with no explicit water, each at 1 mol/L but for water, which is pure. Against eight measured equilibria, ωB97M-V's net reactions are 28 kJ/mol (109%) too favourable for the four in which HF replaces a borate's OH, and 6 (47%) off on average for the rest.", "smiles": "OO + O[Si](O)(O[SiH3])O[SiH3] >> OO[Si](O)(O)O[SiH3] + O[SiH3]", "free_energy_at_25_C_kJ_per_mol": {"ωB97M-V": 30.9, "PBE0-D3(BJ)": 33.4, "r²SCAN-D4": 28.0, "LC-ωPBE-D3(BJ)": 36.0, "CCSD(T)": 32.2, "ωB97M-V in C-PCM": 30.8}, "energy_without_thermal_terms_by_ωB97M-V_kJ_per_mol": 31.0}, "starts_in_the_search": 9539, "series": ["Si–OSiH₃, with OH or OSiH₃ on the centre, in which what changes is the number of OSiH₃ groups on the centre", "Si(OSiH₃)–OSiH₃, with OH or F on the centre, in which what changes is the number of F groups on the centre", "Si(OSiH₃)(OH)₂–OSiH₃ with each etchant"], "structures_ang": {"the separate cluster": ["O -2.441 0.734 0.450", "Si -0.810 0.674 0.385", "O -0.113 2.071 0.872", "O -0.294 0.429 -1.129", "Si 0.935 0.482 -2.228", "O -0.396 -0.566 1.340", "Si 0.429 -1.984 1.510", "H -2.897 1.464 0.005", "H -0.295 2.407 1.763", "H 0.892 1.777 -2.947", "H 2.237 0.339 -1.533", "H 0.745 -0.633 -3.183", "H 1.373 -1.848 2.644", "H 1.174 -2.278 0.263", "H -0.540 -3.069 1.789"], "the reactants' complex": ["O 0.505 0.367 -1.014", "Si -0.150 0.925 0.326", "O 0.990 1.321 1.451", "O -1.041 2.286 0.091", "Si -2.592 2.807 -0.066", "O -1.203 -0.149 1.000", "Si -1.387 -1.482 1.936", "O 3.091 0.123 -0.867", "O 3.194 -0.105 0.557", "O 2.300 -2.625 0.646", "O 0.493 -2.254 -1.343", "O -0.419 1.351 -3.317", "H 2.089 0.253 -0.990", "H 1.856 0.878 1.292", "H -2.557 4.210 -0.538", "H -3.293 2.744 1.241", "H -3.328 1.973 -1.048", "H -0.100 -1.857 2.576", "H -1.858 -2.614 1.100", "H -2.394 -1.202 2.987", "H -0.472 2.309 -3.190", "H 1.589 -2.572 -0.046", "H 1.829 -2.774 1.480", "H 0.420 -1.257 -1.246", "H -0.405 -2.596 -1.220", "H -0.073 1.002 -2.447", "H 2.915 -1.064 0.648"], "saddle 1": ["O 1.536 0.941 -1.041", "Si 0.584 0.832 0.295", "O 1.215 0.371 1.738", "O 0.400 2.471 0.603", "Si 0.804 3.894 -0.094", "O -0.987 0.417 0.014", "Si -2.414 1.232 -0.023", "O 0.852 -1.499 -0.108", "O 1.280 -2.178 1.111", "O -1.156 -3.270 1.813", "O 2.695 -1.491 -1.897", "O -1.378 -2.673 -0.851", "H 1.946 0.136 -1.422", "H 1.357 -0.605 1.791", "H 2.276 4.093 -0.107", "H 0.305 3.978 -1.491", "H 0.184 4.984 0.699", "H -3.455 0.268 -0.455", "H -2.764 1.758 1.320", "H -2.367 2.361 -0.985", "H 0.439 -2.582 1.449", "H -1.672 -2.650 2.352", "H -1.451 -3.106 0.883", "H 1.989 -1.669 -1.190", "H 2.333 -1.851 -2.720", "H -2.025 -1.983 -1.059", "H -0.528 -2.176 -0.624"], "intermediate 1": ["O 0.458 1.362 -1.527", "Si 0.298 0.030 -0.520", "O -0.365 -1.395 -1.132", "O 0.583 0.135 1.128", "Si 1.918 -0.194 2.028", "O 1.928 -0.481 -0.854", "Si 3.190 0.093 -1.706", "O -1.398 0.562 -0.018", "O -2.292 0.816 -1.129", "O -2.897 -0.972 1.651", "O -1.460 2.867 1.437", "O -3.049 -1.874 -1.065", "H -0.352 1.881 -1.633", "H 0.300 -1.978 -1.523", "H 2.313 -1.621 1.940", "H 3.074 0.657 1.654", "H 1.559 0.105 3.438", "H 4.350 -0.807 -1.474", "H 3.587 1.464 -1.289", "H 2.918 0.119 -3.169", "H -2.727 -0.064 -1.244", "H -2.286 -0.393 1.129", "H -2.315 -1.509 2.208", "H -0.663 2.854 1.986", "H -1.416 2.025 0.921", "H -3.191 -1.792 -0.099", "H -2.065 -1.890 -1.138"], "saddle 2": ["O -0.021 0.823 1.278", "Si -0.180 -0.686 0.646", "O -1.640 -1.415 0.641", "O 0.920 -1.121 -0.479", "Si 2.406 -1.767 -0.748", "O -1.065 0.499 -1.233", "Si -0.456 0.135 -2.690", "O 0.358 -1.592 2.013", "O 1.778 -1.404 2.246", "O -3.561 -0.019 -0.774", "O 1.465 0.973 3.548", "O -0.884 2.899 -0.285", "H -0.259 1.623 0.751", "H -2.391 -0.984 0.173", "H 2.522 -1.981 -2.211", "H 3.475 -0.838 -0.314", "H 2.563 -3.073 -0.066", "H -0.526 -1.318 -3.023", "H 0.961 0.564 -2.872", "H -1.233 0.838 -3.760", "H 1.786 -0.611 2.843", "H -2.653 0.320 -1.050", "H -3.946 0.685 -0.231", "H 0.836 1.097 2.797", "H 0.909 0.926 4.340", "H -1.000 2.047 -0.813", "H -0.164 3.377 -0.724"], "the products' complex": ["O 1.736 -2.412 -0.432", "Si 0.777 -1.208 -0.928", "O 1.314 0.262 -0.511", "O 0.588 -1.353 -2.533", "Si -0.150 -0.675 -3.845", "O -0.672 1.631 0.370", "Si -1.027 3.097 -0.224", "O -0.709 -1.476 -0.169", "O -1.694 -0.503 -0.630", "O -0.291 1.206 2.945", "O 2.186 -2.385 2.195", "O -0.354 -1.519 2.656", "H 1.982 -2.424 0.538", "H 0.604 0.896 -0.143", "H -0.305 0.786 -3.642", "H 0.703 -0.933 -5.027", "H -1.480 -1.296 -4.044", "H -1.439 4.048 0.851", "H 0.137 3.716 -0.927", "H -2.148 3.046 -1.210", "H -1.383 0.367 -0.182", "H -0.462 1.418 1.978", "H -1.055 1.563 3.422", "H 1.295 -2.043 2.476", "H 2.816 -1.694 2.452", "H -0.341 -0.547 2.844", "H -0.627 -1.566 1.717"]}, "run_times": ["search by a learned potential (OrbMol-v2) plus a model of solvation (27 atoms): 698 s on 32 vCPUs (AMD EPYC).", "convergence of saddles, with the descents to their ends, by B3LYP-D4 in C-PCM water, in PySCF, 2 runs (27 atoms): 748 to 884 s each on 8 vCPUs (AMD EPYC).", "relaxation of the lowest candidates by B3LYP-D4 in C-PCM water, in PySCF, 3 runs (27 atoms): 365 to 989 s each on 8 vCPUs (AMD EPYC, Intel Xeon).", "vibrations by B3LYP-D4 in C-PCM water, in PySCF, 5 runs (27 atoms): 423 to 900 s each on 32 vCPUs (AMD EPYC, Intel Xeon).", "search by a learned potential (OrbMol-v2) plus a model of solvation, 3 runs (12 to 15 atoms): 117 to 329 s each on 16 vCPUs (AMD EPYC).", "relaxation of the lowest candidates by B3LYP-D4 in C-PCM water, in PySCF, 5 runs (4 to 15 atoms): 17 to 315 s each on 4 vCPUs (AMD EPYC, Intel Xeon).", "vibrations by B3LYP-D4 in C-PCM water, in PySCF, 2 runs (13 to 15 atoms): 126 to 145 s each on 16 vCPUs (AMD EPYC).", "vibrations by B3LYP-D4 in C-PCM water, in PySCF, 3 runs (4 to 12 atoms): 13 to 170 s each on 4 vCPUs (AMD EPYC).", "search by a learned potential (OrbMol-v2) plus a model of solvation, 2 runs (4 to 6 atoms): 18 to 60 s each on 4 vCPUs (AMD EPYC).", "def2-TZVPD single points in PySCF, in four functionals in SMD water, and in ωB97M-V also in C-PCM and a vacuum, 10 runs (4 to 27 atoms): 22 to 1,205 s each on 4 vCPUs (AMD EPYC, Intel Xeon)."]}